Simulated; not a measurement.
{"formula": "V5In", "space_group": "Cmmm", "property": "orbital make-up of the electronic states", "method": {"name": "r²SCAN, with Löwdin's projections of the states", "program": "our DFT code", "known_error": "In our tests on 61 crystals, our DFT code and VASP agreed within 0.05 eV on a centre and 1 point on a share nine times in ten, but another choice of orbitals often changes a share by 10 to 60% of itself, and typically moves a centre by 0.1 eV, or by 0.3 for an early metal's d and 0.7 for a metal's p."}, "notes": ["Our DFT code projects the states on free atoms' orbitals, made orthogonal by Löwdin's method, and our own script averages over energy, so counts and shares are approximate.", "A shell's centre is the mean energy of the middle 80% of its filled states, over all its element's atoms, and its marks are the means around their 10% and 90% points. Its count includes its share of the bonds, so a formally empty shell has one too.", "Energies are from the Fermi level, and states are counted down to −17 eV. A shell may have gaps between its marks, so its centre is a mean and needn't be a level. Weight in a distant band can pull a mark far out, and the centre too.", "Densities of states are of both spins, and are converged to about 5%, except beside narrow peaks and in dips. Those at the Fermi level are averaged over about 0.1 eV, so beside a steep edge they take in its tail.", "The rest of the states lies in shells that aren't named, such as most elements' outer s, or in no orbital, as between the atoms. Most metals' empty p shells aren't projected on, so their neighbours' counts and shares take in part of that weight.", "These states are calculated without spin–orbit coupling, which would split In 5p.", "The remaining notes are on the crystal's structure and ground state.", "r²SCAN can give a metal moments that are too large, or that the real one lacks, and can choose the wrong order.", "r²SCAN's large moments on V made several metals' volumes over 5% too large in our tests."], "values": {"filled_shells": {"V 3d": {"electrons_per_atom": 3.9, "centre_eV": -1.69, "lower_mark_eV": -3.1, "upper_mark_eV": -0.6}, "In 5s": {"electrons_per_atom": 1.2, "centre_eV": -6.62, "lower_mark_eV": -8.5, "upper_mark_eV": -3.3}, "In 5p": {"electrons_per_atom": 2.7, "centre_eV": -3.02, "lower_mark_eV": -6.0, "upper_mark_eV": -0.9}}, "states_at_the_fermi_level_per_eV_per_atom": 0.59, "mean_states_per_eV_per_atom_in_ranges_from_the_fermi_level": {"−1.5 to 0 eV": 1.18, "−0.3 to 0 eV": 0.61, "0 to 0.3 eV": 0.87, "0 to 1.5 eV": 1.05}, "shares_at_the_fermi_level_percent": {"V 3d": 91, "In 5p": 3, "the rest": 6}, "states_at_the_fermi_level_per_eV_per_atom_of_its_element": {"V 3d": 0.64, "In 5s": 0.011, "In 5p": 0.099}}, "structure": {"cell": {"a": 4.463, "b": 12.79, "c": 3.134}, "sites": [["V", "2a", 0, 0, 0], ["V", "4i", 0, 0.3163, 0], ["V", "4j", 0, 0.1645, 0.5], ["In", "2c", 0.5, 0, 0.5]], "relaxed_in": "r²SCAN", "starting_structure": "a calculated one from the Alexandria database"}, "ground_state": {"method": "r²SCAN", "program": "our DFT code", "energy_above_hull_meV_per_atom": 17, "magnetic_order": "antiferromagnetic"}, "notes_on_the_results": {"notes": ["Within 1.5 eV of the Fermi level the density of states, per eV and atom and averaged over about 0.1 eV, is highest (2.11) at −1.35 eV. It stays above half of that from −2.23 to −0.63 eV. Within 1.5 eV of the Fermi level it is lowest (0.51) at −0.40 eV."]}, "run_times": {"this_property": ["Our DFT code, r²SCAN single point with density of states (12 atoms, 9×9×9 k-mesh, 16×16×16 k-mesh for the density of states, spin-polarised): 82 s on 16 vCPUs (AMD EPYC)."]}}